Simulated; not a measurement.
{"formula": "KPd2Sb2", "space_group": "C2/m", "property": "plasma frequency and Fermi velocity", "method": {"name": "r²SCAN+rVV10", "program": "The DFT code and BoltzTraP2 26.3.1", "known_error": "In our tests on 28 metals, its plasma frequencies missed the measured ones by 13% in the median and were mostly too high, most of all in the magnets Fe and FeSn, at 1.7 and 2.6 times the measured."}, "notes": ["BoltzTraP2 interpolated the bands from 534 irreducible k-points. The sums over the Fermi surface are at 300 K, without spin–orbit coupling. The plasma frequency is Drude's, unscreened. All electrons are taken to have one mean free path λ, which isn't calculated. Correlations that make electrons heavier are left out."], "values": {"plasma_frequency_eV": 4.17, "rms_fermi_velocity_1e5_m_per_s": 6.84, "resistivity_times_mean_free_path_1e-16_ohm_m2": 19.8, "lowest_plasma_frequency_eV": 3.96, "highest_plasma_frequency_eV": 4.39, "resistivity_times_mean_free_path_along_best_axis_1e-16_ohm_m2": 17.1, "resistivity_times_mean_free_path_along_worst_axis_1e-16_ohm_m2": 25.5}, "structure": {"cell": {"a": 6.236, "b": 7.039, "c": 6.174, "beta": 115.92}, "sites": [["K", "2a", 0, 0, 0], ["Pd", "4h", 0, 0.205, 0.5], ["Sb", "4i", 0.3899, 0, 0.7072]], "relaxed_in": "r²SCAN+rVV10", "starting_structure": "a calculated one from the Alexandria database"}, "ground_state": {"method": "r²SCAN+rVV10", "program": "dft", "energy_above_hull_meV_per_atom": 1, "magnetic_order": "none"}, "notes_on_the_results": {"notes": ["The plasma frequency is 4.39 eV at 13° from a, 4.15 along b and 3.96 at 13° from the normal to the ab plane, with a root mean square of 4.17. On their own k-mesh, these sums have 0.35 states per eV and atom at the Fermi level.", "The resistivity times λ is 17.1 × 10⁻¹⁶ Ω m² at 7° from a, 18.7 along b and 25.5 at 7° from the normal to the ab plane, with a harmonic mean of 19.8."]}, "run_times": {"this_property": ["r²SCAN+rVV10 single point with band energies, 3 runs (5 atoms, 384 k-points): from 4 s (bands at 171 k-points) to 6 s (bands at 320 k-points) on 16 vCPUs (AMD EPYC), summing to 15 s.", "BoltzTraP2, band interpolation and Boltzmann transport, 2 runs (5 atoms): 6 s (3 bands, 171 irreducible k-points) and 7 s (4 bands, 534 irreducible k-points) on 4 vCPUs (AMD EPYC).", "Together these used 4.9 vCPU-minutes."]}}